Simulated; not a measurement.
{"formula": "Ba8RhAg2Au", "space_group": "P2/m", "property": "orbital make-up of the electronic states", "method": {"name": "r²SCAN, with Löwdin's projections of the states", "program": "our DFT code", "known_error": "In our tests on 61 crystals, our DFT code and VASP agreed within 0.05 eV on a centre and 1 point on a share nine times in ten, but another choice of orbitals often changes a share by 10 to 60% of itself, and typically moves a centre by 0.1 eV, or by 0.3 for an early metal's d and 0.7 for a metal's p."}, "notes": ["Our DFT code projects the states on free atoms' orbitals, made orthogonal by Löwdin's method, and our own script averages over energy, so counts and shares are approximate.", "A shell's centre is the mean energy of the middle 80% of its filled states, over all its element's atoms, and its marks are the means around their 10% and 90% points. Its count includes its share of the bonds, so a formally empty shell has one too.", "Energies are from the Fermi level, and states are counted down to −12 eV, or −17 for Ba 5p. A shell may have gaps between its marks, so its centre is a mean and needn't be a level. Weight in a distant band can pull a mark far out, and the centre too.", "Densities of states are of both spins, and are converged to about 5%, except beside narrow peaks and in dips. Those at the Fermi level are averaged over about 0.1 eV, so beside a steep edge they take in its tail.", "The rest of the states lies in shells that aren't named, such as most elements' outer s, or in no orbital, as between the atoms. Most metals' empty p shells aren't projected on, so their neighbours' counts and shares take in part of that weight.", "The empty d shell of Ba is projected on for the shares, and not for the counts.", "The d shell of Ba is wide enough to take in part of the neighbours' states, so its weight at the Fermi level can be too high.", "These states are calculated without spin–orbit coupling, which would split Au 5d and Ba 5p."], "structure": {"cell": {"a": 7.704, "b": 9.608, "c": 7.83, "beta": 89.89}, "sites": [["Ba", "2m", 0.2602, 0, 0.704], ["Ba", "2n", 0.2795, 0.5, 0.6859], ["Ba", "4o", 0.2081, 0.2354, 0.1755], ["Rh", "1a", 0, 0, 0], ["Ag", "2l", 0.5, 0.2423, 0.5], ["Au", "1b", 0, 0.5, 0]], "relaxed_in": "r²SCAN", "starting_structure": "a calculated one from the Alexandria database"}, "values": {"filled_shells": {"Ba 5p": {"electrons_per_atom": 6.0, "centre_eV": -14.52, "lower_mark_eV": -14.8, "upper_mark_eV": -14.3}, "Rh 4d": {"electrons_per_atom": 9.1, "centre_eV": -1.91, "lower_mark_eV": -2.1, "upper_mark_eV": -1.7}, "Ag 4d": {"electrons_per_atom": 9.9, "centre_eV": -5.22, "lower_mark_eV": -5.3, "upper_mark_eV": -5.2}, "Au 5d": {"electrons_per_atom": 9.8, "centre_eV": -4.9, "lower_mark_eV": -5.0, "upper_mark_eV": -4.8}}, "states_at_the_fermi_level_per_eV_per_atom": 0.67, "mean_states_per_eV_per_atom_in_ranges_from_the_fermi_level": {"−1.5 to 0 eV": 0.56, "−0.3 to 0 eV": 0.49, "0 to 0.3 eV": 0.92, "0 to 1.5 eV": 1.46}, "shares_at_the_fermi_level_percent": {"Ba 5d": 66, "Rh 4d": 1, "the rest": 32}, "states_at_the_fermi_level_per_eV_per_atom_of_its_element": {"Ba 5d": 0.66, "Rh 4d": 0.11, "Ag 4d": 0.015, "Au 5d": 0.017}}, "ground_state": {"method": "r²SCAN", "program": "our DFT code", "energy_above_hull_meV_per_atom": 26, "magnetic_order": "none"}, "notes_on_the_results": {"notes": ["Within 1.5 eV of the Fermi level the density of states, per eV and atom and averaged over about 0.1 eV, is highest (2.31) at +0.90 eV. It stays above half of that from +0.38 to +1.43 eV. Within 1.5 eV of the Fermi level it is lowest (0.049) at −1.35 eV."]}, "run_times": {"this_property": ["Our DFT code, r²SCAN single point with density of states, 2 runs (12 atoms, 100 k-points, 567-point k-mesh for the density of states): 77 to 80 s each on 16 vCPUs (AMD EPYC).", "Of these, the runs added for the analysis of the shells (methods run: r²SCAN) used 21 vCPU-minutes.", "Of these, the runs added for the analysis of the Fermi level (methods run: r²SCAN) used 21 vCPU-minutes.", "A calculation may also rest on runs that weren't added for it."]}}